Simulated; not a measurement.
{"formula": "Dy2Mo3Si4", "space_group": "P2_1/c", "property": "plasma frequency and Fermi velocity", "method": {"name": "r²SCAN", "program": "Our DFT code and BoltzTraP2 26.3.1", "known_error": "In our tests on 28 metals, its plasma frequencies missed the measured ones by 13% in the median and were mostly too high, most of all in the magnets Fe and FeSn, at 1.7 and 2.6 times the measured."}, "notes": ["BoltzTraP2 interpolated the bands from 11445 irreducible k-points. The sums over the Fermi surface are at 300 K, without spin–orbit coupling. The plasma frequency is Drude's, unscreened. All electrons are taken to have one mean free path λ, which isn't calculated. Correlations that make electrons heavier are left out.", "The remaining notes are on the crystal's structure and ground state.", "Dy is calculated as trivalent, with its 4f electrons held in the core, so their moment and levels are left out. Its PAW file is pslibrary's, regenerated with an added f projector that was set by agreement with VASP."], "caution": "The crystal's structure or ground state is in some doubt; see the notes after the results.", "structure": {"cell": {"a": 6.84, "b": 6.902, "c": 6.726, "beta": 108.89}, "sites": [["Dy", "4e", 0.3089, 0.1698, 0.4376], ["Mo", "2a", 0, 0, 0], ["Mo", "4e", 0.2498, 0.6628, 0.2513], ["Si", "4e", 0.0051, 0.6312, 0.8724], ["Si", "4e", 0.4099, 0.5451, 0.6313]], "relaxed_in": "r²SCAN", "starting_structure": "a calculated one from the Materials Project"}, "values": {"plasma_frequency_eV": 1.52, "rms_fermi_velocity_1e5_m_per_s": 2.22, "resistivity_times_mean_free_path_1e-16_ohm_m2": 52.8, "lowest_plasma_frequency_eV": 1.4, "highest_plasma_frequency_eV": 1.62, "resistivity_times_mean_free_path_along_best_axis_1e-16_ohm_m2": 47.0, "resistivity_times_mean_free_path_along_worst_axis_1e-16_ohm_m2": 60.0}, "ground_state": {"method": "r²SCAN", "program": "our DFT code", "energy_above_hull_meV_per_atom": 5, "magnetic_order_without_4f_moments": "none"}, "notes_on_the_results": {"notes": ["The plasma frequency is 1.62 eV along b, 1.52 at 11° from [101] and 1.40 at 10° from [10−1], with a root mean square of 1.52. On their own k-mesh, these sums have 0.30 states per eV and atom at the Fermi level.", "The resistivity times λ is 47.0 × 10⁻¹⁶ Ω m² along b, 52.9 at 7° from [101] and 60.0 at 6° from [10−1], with a harmonic mean of 52.8.", "The remaining notes are on the crystal's structure and ground state.", "The crystal lies 5 meV per atom above another structure of this formula, one built by analogy with a form of Lu₂Mo₃Si₄, in space group Pnma."]}, "run_times": {"this_property": ["Our DFT code, r²SCAN single point with band energies, 24 runs (18 atoms, 150 k-points): from 18 s (bands at 75 k-points) to 92 s (bands at 1,014 k-points) on 16 vCPUs (AMD EPYC), summing to 21 min.", "BoltzTraP2, band interpolation and Boltzmann transport, 4 runs (18 atoms, 6 bands): from 2 s (75 irreducible k-points) to 9 s (1,469 irreducible k-points) on 4 vCPUs (AMD EPYC), summing to 16 s.", "BoltzTraP2, band interpolation and Boltzmann transport, 2 runs (18 atoms, 6 bands): 57 s (4,058 irreducible k-points) and 6.6 min (11,445 irreducible k-points) on 32 vCPUs (AMD EPYC).", "Together these used 9.7 vCPU-hours."]}}